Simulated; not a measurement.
{"formula": "CoRh2Te6", "space_group": "C2/m", "property": "orbital make-up of the electronic states", "method": {"name": "r²SCAN+rVV10, with Löwdin's projections of the states", "program": "our DFT code", "known_error": "In our tests on 61 crystals, our DFT code and VASP agreed within 0.05 eV on a centre and 1 point on a share nine times in ten, but another choice of orbitals often changes a share by 10 to 60% of itself, and typically moves a centre by 0.1 eV, or by 0.3 for an early metal's d and 0.7 for a metal's p."}, "notes": ["Our DFT code projects the states on free atoms' orbitals, made orthogonal by Löwdin's method, and our own script averages over energy, so counts and shares are approximate.", "A shell's centre is the mean energy of the middle 80% of its filled states, over all its element's atoms, and its marks are the means around their 10% and 90% points. Its count includes its share of the bonds, so a formally empty shell has one too.", "Energies are from the Fermi level, and states are counted down to −12 eV, or −17 for Te 5s and Te 5p. A shell may have gaps between its marks, so its centre is a mean and needn't be a level. Weight in a distant band can pull a mark far out, and the centre too.", "Densities of states are of both spins, and are converged to about 5%, except beside narrow peaks and in dips. Those at the Fermi level are averaged over about 0.1 eV, so beside a steep edge they take in its tail.", "The rest of the states lies in shells that aren't named, such as most elements' outer s, or in no orbital, as between the atoms. Most metals' empty p shells aren't projected on, so their neighbours' counts and shares take in part of that weight.", "These states are calculated without spin–orbit coupling, which would split Te 5p."], "caution": "The crystal's structure or ground state is in some doubt; see the notes after the results.", "values": {"filled_shells": {"Co 3d": {"electrons_per_atom": 8.0, "centre_eV": -1.57, "lower_mark_eV": -3.4, "upper_mark_eV": -0.6}, "Rh 4d": {"electrons_per_atom": 8.4, "centre_eV": -2.66, "lower_mark_eV": -4.8, "upper_mark_eV": -1.0}, "Te 5s": {"electrons_per_atom": 1.8, "centre_eV": -11.52, "lower_mark_eV": -12.8, "upper_mark_eV": -7.4}, "Te 5p": {"electrons_per_atom": 4.1, "centre_eV": -3.3, "lower_mark_eV": -5.6, "upper_mark_eV": -0.7}}, "states_at_the_fermi_level_per_eV_per_atom": 0.52, "mean_states_per_eV_per_atom_in_ranges_from_the_fermi_level": {"−1.5 to 0 eV": 1.03, "−0.3 to 0 eV": 0.53, "0 to 0.3 eV": 0.44, "0 to 1.5 eV": 0.37}, "shares_at_the_fermi_level_percent": {"Te 5p": 67, "Rh 4d": 16, "Co 3d": 11, "Te 5s": 2, "the rest": 3}, "states_at_the_fermi_level_per_eV_per_atom_of_its_element": {"Co 3d": 0.53, "Rh 4d": 0.37, "Te 5s": 0.015, "Te 5p": 0.52}}, "structure": {"cell": {"a": 12.842, "b": 3.852, "c": 8.637, "beta": 97.1}, "sites": [["Co", "2a", 0, 0, 0], ["Rh", "4i", 0.3362, 0, 0.6693], ["Te", "4i", 0.0227, 0, 0.2965], ["Te", "4i", 0.3058, 0, 0.3601], ["Te", "4i", 0.368, 0, -0.0232]], "relaxed_in": "r²SCAN+rVV10", "starting_structure": "a calculated one from the Alexandria database"}, "ground_state": {"method": "r²SCAN+rVV10", "program": "our DFT code", "energy_above_hull_meV_per_atom": 36, "magnetic_order": "none"}, "notes_on_the_results": {"notes": ["Within 1.5 eV of the Fermi level the density of states, per eV and atom and averaged over about 0.1 eV, is highest (1.53) at −1.30 eV. Within 1.5 eV of the Fermi level it is lowest (0.20) at +0.65 eV.", "The remaining notes are on the crystal's structure and ground state.", "The crystal's relaxation moved far from the starting structure."]}, "run_times": {"this_property": ["Our DFT code, r²SCAN+rVV10 single point with density of states (9 atoms, 400 k-points, 2,592-point k-mesh for the density of states): 64 s on 16 vCPUs (AMD EPYC)."]}}